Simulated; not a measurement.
{"formula": "PS5Cl", "space_group": "P1", "property": "Bader charges", "method": {"name": "r²SCAN+rVV10, with Bader's analysis of the density", "program": "our DFT code", "known_error": "In our tests on over 100 crystals, our DFT code's and VASP's mean charges of an element differed by 0.01 e in the median, and by about 0.3 e at most, in perchlorates, where our DFT code's match a calculation with all the electrons."}, "notes": ["Sites are numbered by element in the order of the structure's list, and are given only where an element's atoms differ by 0.05 e or more.", "A Bader charge is not an oxidation state: in a salt it's usually smaller, and in an alloy it also counts how the atoms share the space.", "Our own script averages the atoms' charges, and gives any maximum of the density on a bond between two like atoms of a non-metal or metalloid to those atoms.", "The remaining notes are on the crystal's structure and ground state.", "The gap in r²SCAN+rVV10 is typically 20 to 30% too narrow, by our tests."], "values": {"mean_charges_e": {"P": 1.8, "S": -0.25, "Cl": -0.56}, "charges_of_unlike_sites_e": {"S1": -0.88, "S2": -0.25, "S3": 0.06, "S4": 0.05, "S5": -0.22}, "mean_basin_volumes_Å3": {"P": 10.0, "S": 28.0, "Cl": 30.2}}, "structure": {"cell": {"a": 5.402, "b": 6.107, "c": 6.75, "alpha": 102.29, "beta": 106.08, "gamma": 113.05}, "sites": [["P", "1a", 0, 0, 0], ["S", "1a", 0.1281, -0.0052, 0.7619], ["S", "1a", 0.2666, 0.0123, 0.3049], ["S", "1a", 0.3924, 0.5764, 0.6112], ["S", "1a", 0.5734, 0.3939, 0.4517], ["S", "1a", 0.6101, 0.6705, 0.9425], ["Cl", "1a", 0.925, 0.3029, 0.087]], "relaxed_in": "r²SCAN+rVV10", "starting_structure": "a calculated one from the Alexandria database"}, "ground_state": {"method": "r²SCAN+rVV10", "program": "our DFT code", "energy_above_hull_meV_per_atom": 30, "magnetic_order": "none"}, "run_times": {"this_property": ["Our DFT code, r²SCAN+rVV10 single point with Bader charges (7 atoms, 210 k-points): 14 s on 16 vCPUs (Intel Xeon)."]}}